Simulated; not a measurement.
{"formula": "CaSc2O4", "space_group": "Fd-3m", "property": "spin–orbit splittings at the band edges", "method": {"name": "r²SCAN with spin–orbit coupling", "program": "dft", "known_error": "In our tests on 11 semiconductors with no atom heavier than tellurium, r²SCAN's split-off energies were typically 5% under the measured ones (in Carrier and Wei, arXiv:cond-mat/0403409), while its gaps are usually too narrow, and its spin splittings have had only one test against measurement (Sakano et al., arXiv:1205.3005)."}, "notes": ["The bands, and so the gap, were made self-consistent with spin–orbit coupling, with no atom moved.", "The crystal has an inversion, which with time reversal keeps every level twofold, so no band's spins are split.", "The remaining notes are on the crystal's structure and ground state.", "The gap in r²SCAN is typically 20 to 30% too narrow, by our tests."], "structure": {"origin_choice": 2, "cell": {"a": 9.068}, "sites": [["Ca", "8a", 0.125, 0.125, 0.125], ["Sc", "16d", 0.5, 0.5, 0.5], ["O", "32e", 0.2662, 0.2662, 0.2662]], "relaxed_in": "r²SCAN", "starting_structure": "a calculated one from the Open Quantum Materials Database"}, "values": {"r²SCAN_gap_without_the_coupling_eV": 4.31, "r²SCAN_gap_with_the_coupling_eV": 4.31, "valence_top_at": "X", "conduction_bottom_at": "Γ", "valence_spin_splitting_meV": 0, "valence_spin_splitting_coefficient_α_eV_Å": 0, "conduction_spin_splitting_meV": 0, "conduction_spin_splitting_coefficient_α_eV_Å": 0}, "ground_state": {"method": "r²SCAN", "program": "dft", "energy_above_hull_meV_per_atom": 25, "magnetic_order": "none"}, "notes_on_the_results": {"notes": ["Without the coupling, neither edge is a threefold level that lies clear of the other bands, so no split-off energy is given.", "The remaining notes are on the crystal's structure and ground state.", "The crystal lies 25 meV per atom above another structure of this formula, a measured one (COD 1528585) in space group Pnma."]}, "run_times": {"this_property": ["r²SCAN+SOC single point with band energies (14 atoms, 4×4×4 k-mesh, with a search for the band edges over many further k-points): 7 s on 16 vCPUs (AMD EPYC)."]}}